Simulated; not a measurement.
{"formula": "Sc2TiTe4", "space_group": "C2/m", "property": "relaxed structure and formation energy", "method": {"name": "r²SCAN+rVV10", "program": "dft"}, "notes": ["A learned potential took the relaxation's first steps, and DFT finished it. No distortion of lower symmetry was looked for, except any that an order of spins or orbitals brings, so the crystal may be unstable against one.", "The values with spin–orbit coupling rest on a further run, with no atom moved and the spins started along c. All the others leave it out.", "The hull is built from a list of measured and predicted phases of these elements, in the same method. Most of those were relaxed by a learned potential and then loosely by DFT, which in a few left the potential's cell as it was.", "In our tests the cohesive energies of 22 transition metals missed by 0.4 eV per atom on average, and a compound carries its elements' errors in proportion.", "A label such as Te1 counts that element's sites, in the structure's order.", "The formation energy is relative to hcp Sc (ferromagnetic in r²SCAN+rVV10, unlike the real metal; the moments lower that metal by about 40 meV per Sc atom), ω-Ti (lower in r²SCAN+rVV10 than its usual form) and trigonal Te.", "Our list of phases has no other structure of this formula, so none was compared.", "Its gap is called direct or indirect in the zone of the magnetic cell, which is twice as large as the crystal's primitive cell and folds its bands.", "r²SCAN+rVV10 can choose the wrong magnetic order, or give one to a crystal that really has none."], "caution": "Some of these results are doubtful; see the notes after them.", "structure": {"cell": {"a": 14.997, "b": 4.091, "c": 7.177, "beta": 118.82}, "sites": [["Sc", "4i", 0.2525, 0, 0.2341], ["Ti", "2a", 0, 0, 0], ["Te", "4i", 0.1157, 0, 0.7817], ["Te", "4i", 0.3745, 0, 0.7077]], "relaxed_in": "r²SCAN+rVV10", "before_relaxation": {"source": "a calculated one from the Alexandria database", "space_group": "C2/m", "cell": {"a": 14.813, "b": 4.069, "c": 7.19, "beta": 118.66}, "sites": [["Sc", "4i", 0.2492, 0, 0.2305], ["Ti", "2a", 0, 0, 0], ["Te", "4i", 0.1133, 0, 0.7799], ["Te", "4i", 0.3791, 0, 0.7076]]}}, "values": {"formation_energy_eV_per_atom": -1.269, "energy_above_hull_meV_per_atom": 0, "cohesive_energy_eV_per_atom": 4.61, "band_gap_eV": 0.14, "gap_is_direct": false, "least_direct_gap_eV": 0.41, "density_g_per_cm3": 5.58, "volume_Å3_per_atom": 27.56, "magnetic_order": "antiferromagnetic", "kind_of_order_is_decided_in_this_method": true, "net_moment_μB_per_formula_unit": 0.0, "formation_energy_with_spin_orbit_eV_per_atom": -1.26, "band_gap_with_spin_orbit_eV": 0.13, "dimensions_of_bonding": 3, "is_polar": false, "nearest_neighbours_Å": {"Ti–Te": 2.84, "Sc–Te": 2.88}, "neighbours": {"Sc": "6 Te at 2.88 to 2.98 Å and 1 Ti at 3.32 Å [ScTe₆ octahedron, angles 86 to 95°]", "Ti": "6 Te (2 at 2.84 and 4 at 2.88 Å) and 2 Sc at 3.32 Å [TiTe₆ octahedron]", "Te1": "1 Ti at 2.84 Å and 3 Sc (2 at 2.88 and 1 at 2.89 Å)", "Te2": "2 Ti at 2.88 Å and 3 Sc (2 at 2.96 and 1 at 2.98 Å)"}, "shortest_distances_of_other_pairs_Å": {"Sc–Sc": 3.9}, "lowest_mixture_of_other_formulas": [{"formula": "Sc2Te3", "space_group": "Fddd", "share_of_atoms": 0.714, "formation_energy_eV_per_atom": -1.442, "structure_is_from": "the Materials Project"}, {"formula": "Ti5Te4", "space_group": "I4/m", "share_of_atoms": 0.161, "formation_energy_eV_per_atom": -0.797, "structure_is_from": "the Materials Project"}, {"formula": "Ti3Te4", "space_group": "C2/m", "share_of_atoms": 0.125, "formation_energy_eV_per_atom": -0.875, "structure_is_from": "the Materials Project"}], "energy_above_that_mixture_meV_per_atom": -2}, "notes_on_the_results": {"notes": ["Through its 6 Te, Sc shares a face with 1 Ti, edges with 6 Sc, and corners with 6 Ti. Through its 6 Te, Ti shares faces with 2 Sc, edges with 2 Ti, and corners with 12 Sc.", "Spin–orbit coupling changes the gap by at most a third, and on average narrows the direct gaps by under a third of the least one, so the bands are taken not to be inverted by it.", "Calculated moments can open a gap as narrow as this crystal's in one that is really a metal, as r²SCAN's do in TaSe₂, though a real gap may also be wider."], "on_the_method": {"known_error": "On compounds with a large volume per atom in our tests, it missed measured formation enthalpies by 0.06 eV per atom and volumes by 1.7% on average. Its competing phases and elements may have used any of our builds. Put on one zero, their energies agreed within 0.13 meV per atom in nine of ten, but about one magnetic run in fifty ended in another state."}}, "run_times": {"relaxation_and_ground_state": ["The learned potential PET-MAD, first guess at the structure, which DFT may not use (7 atoms): 9 s on 4 vCPUs (AMD EPYC).", "r²SCAN+rVV10 single point, 2 runs (7 atoms): 12 s (48 k-points, spin-polarised) and 15 s (240 k-points, light settings) on 4 vCPUs (AMD EPYC).", "r²SCAN+rVV10 single point, 12 runs (spin-polarised): from 7 s (7 atoms, 360 k-points, light settings) to 43 s (28 atoms, 90 k-points, light settings) on 16 vCPUs (AMD EPYC), summing to 3.5 min.", "r²SCAN+rVV10 relaxation, 2 runs (spin-polarised): 19 s (7 atoms, 200 k-points, 7 steps) and 30 s (14 atoms, 48 k-points, 6 steps) on 16 vCPUs (AMD EPYC).", "r²SCAN+rVV10 single point with band energies, 4 runs (14 atoms, spin-polarised): from 17 s (48 k-points, bands at 13 k-points) to 68 s (120 k-points, bands at 204 k-points) on 16 vCPUs (AMD EPYC), summing to 2.7 min.", "r²SCAN+rVV10+SOC single point with band energies, 2 runs (14 atoms, 48 k-points): 68 s (bands at 13 k-points) and 88 s (with a search for the band edges over many further k-points) on 16 vCPUs (AMD EPYC).", "Together these used 2.6 vCPU-hours."]}}